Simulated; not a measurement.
{"what": "the O 1s and Hf 4f XPS lines at a defect", "defect": "interstitial H", "place": "5.6 Å into the monoclinic HfO₂ from interface 2, monoclinic HfO₂(001) over amorphous SiO₂", "stack": "monoclinic HfO₂(001) on amorphous SiO₂", "series": ["XPS lines: interstitial H in a stack of monoclinic HfO₂(001) on amorphous SiO₂, by its depth at interface 2, monoclinic HfO₂(001) over amorphous SiO₂"], "model": "The clean cell has 267 atoms and is 11.5 × 11.6 Å in the plane. It repeats 13 Å of monoclinic HfO₂ and 14 Å of amorphous SiO₂, with no vacuum. The periodic stack has 13 Å of monoclinic HfO₂(001), at its own lattice, and 14 Å of amorphous SiO₂, with two abrupt interfaces and no hydrogen. The glass was melted and quenched between the crystal's faces, with springs to keep the crystal whole, on the learned potential NEP89, and then annealed on the learned potential PET-MAD, while a restraint kept the layers from polarising along the normal. This one was chosen from 8 that r²SCAN relaxed, by their energies, gaps, built-in fields and odd coordinations. r²SCAN aged it by keeping whichever of 377 local disturbances lowered it, and relaxed its atoms and its period. It is one model of many possible local structures.", "method": "XPS binding energies by ΔSCF in VASP 6.6.1, with plane waves to 420 eV and PAW potentials, in the screened hybrid HSE06, the meta-GGA r²SCAN and the GGA PBEsol, each self-consistent. A binding energy is the total energy with one core electron taken from one atom, less the ground state's, with the atoms held. The valence electrons relax about the hole. The hole is spherical and has no spin, and the other core electrons are frozen, so there are no multiplets, spin–orbit splittings, satellites or widths. The structures were relaxed beforehand in our DFT code's HSE06. The runs have the one k-point (¼, ¼, ¼). The electron leaves the cell, and the hole's periodic images are removed by this study's own solution of Komsa and Pasquarello's model, with the layers' calculated optical permittivities. That leaves a lone hole at its nearest interface, with the thick layer on each side going on for ever, and with any layer of under 8.5 Å between them as it is. No layer has free carriers. The defect has the lowest form that a search found near its site, from starts that were built by rule or proposed by learned potentials. It's named as it was built, and its bonds show what it became. Only a few of the added and near atoms have a hole. Most near ones were picked for a bond to an added atom or for the largest change of their potential in our DFT code, so they aren't typical. Each charge has the spin that a search for lower electronic states found in our DFT code, and keeps it with the hole. Of the charges that stayed at the defect, those given are up to three that HSE06 has lowest as the Fermi level crosses the gap of monoclinic HfO₂, with the one at its top, and the neutral one of a bare O vacancy. None under −4 was tried, and those over +4 only for some impurities and added protons. The defect's own images are removed by that model too, with static permittivities, and its cell is lined up with the clean stack at the far atoms. The PAW files are H, Hf_sv_GW, O and Si_GW. VASP's warning from BRMIX comes once, as a charged cell's run starts from neutral atoms' densities, and is harmless there. Where mixing didn't settle, a run went on by direct minimisation, and any error from FEXCP is that first try's.", "known_errors": "Against measurements, this study's HSE06 values (r²SCAN's at metals) were off on average by 0.32 eV (28.4%) in 55 shifts of atoms at interfaces or defects (with the right sign in 50 of the 51 of 0.3 eV or more), 0.33 eV (12.1%) in 16 shifts between layers (with the right sign in 16 of the 16 of 0.3 eV or more) and 0.42 eV (42% of a typical shift of 1 eV) in 38 lines counted from another element's or from a metal's Fermi level. Our marks are 25% with nine right signs in ten for each of the first two groups, and 0.5 eV for the third. By those, the first misses. Without GeO₂'s values, whose miss led us to change Ge's PAW file, the first group was 0.29 eV (26.6%) off, and the first misses. 49 more measured values have no calculated one. A measured peak's assignment to a bonding is itself often inferred, and some were measured on another shell, as Ga's and Ge's 3d. Of the shifts in the first two groups, O's 12 were 0.50 eV (32.1%) off. As a test of the frozen core, HSE06's shifts between gas molecules were set against all-electron ΔSCF in PySCF: O 1s was, on average over 15 shifts, 0.02 eV (1%) off; Hf 4f was, on average over 3 shifts, 0.29 eV (21%) too large. In r²SCAN, a cell of twice the area moved six shifts in three clean stacks by up to 0.04 eV (4% of a shift of 1 eV), and a 4 × 4 mesh of k-points by up to 0.01. A shift between two layers includes this model's interface dipole. Its error can only be judged from the band offsets, which have the functional's own error too. In our DFT code's HSE06 its barrier for holes from monoclinic HfO₂ into amorphous SiO₂, as a mean over its interfaces, is 0.44 eV (43%) under the median of 2 laboratories' measurements. Over this study's defects the size checks average 0.02, 0.03 and 0.07 eV at charges 0, ±1 and ±2 (about 9, 3 and 6% of the initial-state changes), though far-reaching forms have none. At ±3 and ±4, where few have one, the correction for the defect's images averages 0.4 eV (25%). No higher charge has one, so those are the least sure. ", "conventions": "A shift is positive where the binding energy is higher, and counts from a layer's mean line in the clean stack: O 1s and Hf 4f from that of the monoclinic HfO₂. A mean line is that of the layer's regular inner atoms, with their mean initial state and the mean screening of up to three of them. A shift's initial-state part is that of the core's Kohn–Sham level in the ground state, and its final-state part is the rest, which comes from how the hole is screened. Each binding energy is calculated as a difference from the same line in a gas, and put on an absolute scale by the measured O 1s at 539.9 eV in H₂O (as given in Huang, J. Chem. Theory Comput., 20, 7990, 2024). A shift uses no measured value. The valence edge of monoclinic HfO₂ is its bulk's, at the layer's middle in the clean stack, in each functional's own bands, and a crystal's includes spin–orbit coupling. Its distance from this cell's last filled level is our DFT code's, with r²SCAN's for PBEsol. A measurement from the Fermi level is higher by that level's height over the edge. An IAO charge is an atom's charge in our DFT code's intrinsic atomic orbitals, in HSE06, without the hole. Atoms keep their numbers in the clean stack. A depth counts from the plane that divides two layers, which an interface's own atoms can lie on either side of. Interface 1 is monoclinic HfO₂(001) under amorphous SiO₂. Interface 2 is monoclinic HfO₂(001) over amorphous SiO₂. Added atoms follow the last. A change is an atom's binding energy with the defect, less its own in the clean stack. Places in Å count from the defect's centre, with z across the layers. A size check is what a cell of twice the area, relaxed again, would add to a line's initial-state part, going by the potential at that atom in our DFT code's HSE06. The values don't include it.", "mean_lines_of_the_clean_stack": [{"line": "Hf 4f", "layer": "monoclinic HfO₂", "inner_atoms": 30, "of_which_a_hole_counts_in_the_mean": 3, "shift_eV": "the zero", "Hf 4f binding energy from the valence edge of monoclinic HfO₂, less that of gaseous HfF₄ from the vacuum, eV": {"HSE06": -11.63, "r²SCAN": -10.85, "PBEsol": -10.58}, "standard_deviation_of_their_initial_state_shifts_in_PBEsol_eV": 0.09, "slope_of_the_layer's_initial_state_shifts_along_z_in_PBEsol_eV_per_nm": 0.04, "part of the line that is screening by the other layers, in the continuum model, eV": 0.05}, {"line": "O 1s", "layer": "monoclinic HfO₂", "inner_atoms": 50, "of_which_a_hole_counts_in_the_mean": 3, "shift_eV": "the zero", "O 1s binding energy from the valence edge of monoclinic HfO₂, eV": {"HSE06": 527.41, "r²SCAN": 528.12, "PBEsol": 528.53}, "standard_deviation_of_their_initial_state_shifts_in_PBEsol_eV": 0.21, "slope_of_the_layer's_initial_state_shifts_along_z_in_PBEsol_eV_per_nm": 0.04, "part of the line that is screening by the other layers, in the continuum model, eV": 0.05}, {"line": "O 1s", "layer": "amorphous SiO₂", "inner_atoms": 38, "of_which_a_hole_counts_in_the_mean": 3, "shift_eV": {"HSE06": 1.82, "r²SCAN": 1.88, "PBEsol": 1.8}, "O 1s binding energy from the valence edge of monoclinic HfO₂, eV": {"HSE06": 529.23, "r²SCAN": 530.0, "PBEsol": 530.33}, "standard_deviation_of_their_initial_state_shifts_in_PBEsol_eV": 0.17, "slope_of_the_layer's_initial_state_shifts_along_z_in_PBEsol_eV_per_nm": 0.07, "part of the line that is screening by the other layers, in the continuum model, eV": -0.1}], "the_same_atoms_in_the_clean_stack": [{"atom": "O51", "place": "5.9 Å into the monoclinic HfO₂ from interface 2", "bonds_angstrom": {"Hf29": 2.047, "Hf21": 2.05, "Hf20": 2.107}, "bond_angles_degrees": [106, 110, 143], "iao_charge": -0.75, "O 1s shift, eV": {"HSE06": -0.26, "r²SCAN": -0.24, "PBEsol": -0.23}, "parts_of_PBEsol's_shift_eV": {"initial_state": -0.26, "final_state": 0.03}}, {"atom": "Hf20", "place": "4.1 Å into the monoclinic HfO₂ from interface 2", "bonds_angstrom": {"O100": 2.067, "O86": 2.088, "O51": 2.107, "O101": 2.117, "O76": 2.161, "O120": 2.219, "O65": 2.276}, "iao_charge": 1.56, "Hf 4f shift, eV": {"HSE06": 0.03, "r²SCAN": 0.03, "PBEsol": 0.03}, "parts_of_PBEsol's_shift_eV": {"initial_state": 0.01, "final_state": 0.02}}, {"atom": "O76", "place": "5.2 Å into the monoclinic HfO₂ from interface 2", "bonds_angstrom": {"Hf13": 2.15, "Hf20": 2.161, "Hf29": 2.185, "Hf24": 2.27}, "iao_charge": -0.79, "O 1s shift, eV": {"HSE06": 0.33, "r²SCAN": 0.32, "PBEsol": 0.31}, "parts_of_PBEsol's_shift_eV": {"initial_state": 0.3, "final_state": 0.01}}], "with_the_defect": [{"charge": "+1", "net_spin_moment_mu_B": 0, "Fermi levels at which our DFT code's HSE06 has it lowest of the charges that stayed at the defect, in eV over the valence edge of monoclinic HfO₂ where that layer comes nearest, in a gap of 5.68 eV": [0.0, 3.94], "place": "5.6 Å into the monoclinic HfO₂ from interface 2", "new_bonds_angstrom": {"O51–H268": 0.96}, "atoms_with_a_hole": [{"atom": "O51", "which": "bonded to the added H", "place": "5.9 Å into the monoclinic HfO₂ from interface 2", "bonds_angstrom": {"H268": 0.964, "Hf21": 2.184, "Hf29": 2.2, "Hf20": 2.25}, "iao_charge": -0.72, "O 1s shift, eV": {"HSE06": 2.34, "r²SCAN": 2.31, "PBEsol": 2.11}, "parts_of_PBEsol's_shift_eV": {"initial_state": 1.36, "final_state": 0.75}, "change_eV": {"HSE06": 2.6, "r²SCAN": 2.55, "PBEsol": 2.35}, "parts_of_PBEsol's_change_eV": {"initial_state": 1.62, "final_state": 0.73}, "size_check_eV": 0.02}, {"atom": "Hf20", "which": "2.7 Å from the defect's centre", "place": "4.1 Å into the monoclinic HfO₂ from interface 2", "bonds_angstrom": {"O101": 2.057, "O100": 2.072, "O86": 2.103, "O76": 2.159, "O120": 2.173, "O65": 2.249, "O51": 2.25}, "iao_charge": 1.58, "Hf 4f shift, eV": {"HSE06": 0.46, "r²SCAN": 0.43, "PBEsol": 0.4}, "parts_of_PBEsol's_shift_eV": {"initial_state": 0.38, "final_state": 0.02}, "change_eV": {"HSE06": 0.43, "r²SCAN": 0.4, "PBEsol": 0.36}, "parts_of_PBEsol's_change_eV": {"initial_state": 0.37, "final_state": -0.01}, "size_check_eV": 0.02}, {"atom": "O76", "which": "3.1 Å from the defect's centre", "place": "5.2 Å into the monoclinic HfO₂ from interface 2", "bonds_angstrom": {"Hf20": 2.159, "Hf29": 2.165, "Hf13": 2.192, "Hf24": 2.302}, "iao_charge": -0.8, "O 1s shift, eV": {"HSE06": 0.65, "r²SCAN": 0.63, "PBEsol": 0.59}, "parts_of_PBEsol's_shift_eV": {"initial_state": 0.6, "final_state": -0.01}, "change_eV": {"HSE06": 0.32, "r²SCAN": 0.31, "PBEsol": 0.28}, "parts_of_PBEsol's_change_eV": {"initial_state": 0.31, "final_state": -0.03}, "size_check_eV": 0.02}], "near_atoms_angstrom": {"H268": [0.0, 0.0, 0.0], "O51": [0.24, -0.89, 0.27], "O75": [-1.96, 0.52, -0.59], "O56": [1.06, 1.38, 1.38], "O100": [0.17, -0.29, -2.34], "Hf21": [-1.82, -1.45, 0.75], "Hf29": [2.17, -0.36, 1.18], "O62": [-1.66, 0.22, 2.0], "Hf15": [-0.76, 1.57, -2.03], "Hf20": [0.69, -2.13, -1.56], "O84": [0.98, 2.3, -1.22], "O86": [-1.32, -2.45, -1.03], "O76": [2.5, -1.75, -0.44], "O81": [0.95, -0.75, 2.85], "O63": [-1.26, 3.0, -0.31], "Hf26": [-2.5, 1.95, 1.08], "Hf25": [0.65, 3.26, 0.64]}, "PBEsol's initial-state changes of the near atoms' lines, with no hole, eV": {"O51 1s": 1.62, "O75 1s": 0.27, "O56 1s": 0.25, "O100 1s": 0.22, "Hf21 4f": 0.26, "Hf29 4f": 0.35, "O62 1s": 0.21, "Hf15 4f": 0.15, "Hf20 4f": 0.37, "O84 1s": 0.19, "O86 1s": 0.2, "O76 1s": 0.31, "O81 1s": 0.2, "O63 1s": 0.18, "Hf26 4f": 0.18, "Hf25 4f": 0.21}}, {"charge": "−1", "net_spin_moment_mu_B": 0, "Fermi levels at which our DFT code's HSE06 has it lowest of the charges that stayed at the defect, in eV over the valence edge of monoclinic HfO₂ where that layer comes nearest, in a gap of 5.68 eV": [3.96, 5.68], "place": "4.5 Å into the monoclinic HfO₂ from interface 2", "new_bonds_angstrom": {"Hf13–H268": 2.15, "Hf20–H268": 1.99, "Hf29–H268": 2.14}, "atoms_with_a_hole": [{"atom": "O51", "which": "2.3 Å from the defect's centre", "place": "6.0 Å into the monoclinic HfO₂ from interface 2", "bonds_angstrom": {"Hf21": 2.024, "Hf29": 2.038, "Hf20": 2.068}, "bond_angles_degrees": [103, 108, 148], "iao_charge": -0.71, "O 1s shift, eV": {"HSE06": -0.45, "r²SCAN": -0.43, "PBEsol": -0.38}, "parts_of_PBEsol's_shift_eV": {"initial_state": -0.41, "final_state": 0.03}, "change_eV": {"HSE06": -0.2, "r²SCAN": -0.18, "PBEsol": -0.15}, "parts_of_PBEsol's_change_eV": {"initial_state": -0.15, "final_state": 0.0}, "size_check_eV": 0.0}, {"atom": "Hf20", "which": "bonded to the added H", "place": "4.2 Å into the monoclinic HfO₂ from interface 2", "bonds_angstrom": {"H268": 1.994, "O51": 2.068, "O100": 2.092, "O86": 2.138, "O120": 2.203, "O101": 2.208, "O76": 2.258, "O65": 2.387}, "iao_charge": 1.47, "Hf 4f shift, eV": {"HSE06": -0.51, "r²SCAN": -0.47, "PBEsol": -0.44}, "parts_of_PBEsol's_shift_eV": {"initial_state": -0.33, "final_state": -0.11}, "change_eV": {"HSE06": -0.54, "r²SCAN": -0.51, "PBEsol": -0.47}, "parts_of_PBEsol's_change_eV": {"initial_state": -0.35, "final_state": -0.12}, "size_check_eV": -0.01}, {"atom": "O76", "which": "2.1 Å from the defect's centre", "place": "5.2 Å into the monoclinic HfO₂ from interface 2", "bonds_angstrom": {"Hf24": 2.088, "Hf13": 2.156, "Hf29": 2.216, "Hf20": 2.258}, "iao_charge": -0.77, "O 1s shift, eV": {"HSE06": -0.3, "r²SCAN": -0.29, "PBEsol": -0.24}, "parts_of_PBEsol's_shift_eV": {"initial_state": -0.22, "final_state": -0.02}, "change_eV": {"HSE06": -0.63, "r²SCAN": -0.61, "PBEsol": -0.55}, "parts_of_PBEsol's_change_eV": {"initial_state": -0.51, "final_state": -0.04}, "size_check_eV": -0.01}], "near_atoms_angstrom": {"H268": [0.0, 0.0, 0.0], "Hf20": [-0.95, -1.72, -0.36], "O76": [1.04, -1.71, 0.71], "Hf29": [0.36, -0.13, 2.11], "Hf13": [1.98, -0.41, -0.73], "O69": [1.71, 1.01, 0.86], "O100": [-1.69, -0.07, -1.41], "O51": [-1.4, -0.97, 1.51], "O107": [1.09, 1.24, -1.8], "O120": [0.52, -1.38, -1.97], "O84": [-0.71, 2.57, -0.15], "O56": [-0.65, 1.63, 2.46], "Hf9": [-0.39, 0.34, -2.99], "Hf15": [-2.45, 1.78, -0.91], "Hf19": [1.33, 2.85, -0.5], "O86": [-3.0, -2.18, 0.02], "O128": [-1.46, 2.12, -2.77]}, "PBEsol's initial-state changes of the near atoms' lines, with no hole, eV": {"Hf20 4f": -0.35, "O76 1s": -0.51, "Hf29 4f": -0.23, "Hf13 4f": -0.27, "O69 1s": -0.27, "O100 1s": -0.28, "O51 1s": -0.15, "O107 1s": -0.19, "O120 1s": -0.1, "O84 1s": -0.17, "O56 1s": -0.16, "Hf9 4f": -0.19, "Hf15 4f": -0.16, "Hf19 4f": -0.18, "O86 1s": -0.27, "O128 1s": -0.18}}], "agreement_of_the_functionals_on_the_changes": {"margin": 0.1, "all methods": {"on_each_atom's_sign": {"agree": 6, "disagree": 0}, "on_each_pair's_order": {"agree": 13, "disagree": 0, "too_close_to_tell": 2}}, "r²SCAN against HSE06": {"on_each_atom's_sign": {"agree": 6, "disagree": 0}, "on_each_pair's_order": {"agree": 13, "disagree": 0, "too_close_to_tell": 2}, "mean_difference": -0.00333, "mean_absolute_difference_as_percent_of_the_mean_size": 3.4, "mean_absolute_difference_in_changes_between_atoms_as_percent_of_their_mean_size": 3.0}, "PBEsol against HSE06": {"on_each_atom's_sign": {"agree": 6, "disagree": 0}, "on_each_pair's_order": {"agree": 13, "disagree": 0, "too_close_to_tell": 2}, "mean_difference": -0.0267, "mean_absolute_difference_as_percent_of_the_mean_size": 11.9, "mean_absolute_difference_in_changes_between_atoms_as_percent_of_their_mean_size": 11.0}}, "median minutes for one hole on 32 CPUs, with each functional starting from the last one's orbitals": {"PBEsol": 7.6, "r²SCAN": 8.4, "HSE06": 41.7}, "run_times": ["single points of the ground state in VASP, in PBEsol, then r²SCAN, then HSE06, 3 runs (267 to 268 atoms): 4,540 to 5,537 s each on 32 vCPUs (AMD EPYC, Intel Xeon).", "single points with a core hole in VASP, in PBEsol, then r²SCAN, then HSE06, 18 runs (267 to 268 atoms): 2,801 to 4,860 s each on 32 vCPUs (AMD EPYC, Intel Xeon)."]}